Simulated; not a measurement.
{"formula": "C26H36Br2N4O6", "space_group": "P-1", "property": "Bader charges", "method": {"name": "r²SCAN+rVV10, with Bader's analysis of the density", "program": "our DFT code", "known_error": "In our tests on over 100 crystals, our DFT code's and VASP's mean charges of an element differed by 0.01 e in the median, and by about 0.3 e at most, in perchlorates, where our DFT code's match a calculation with all the electrons."}, "notes": ["Sites are numbered by element in the order of the structure's list, and are given only where an element's atoms differ by 0.05 e or more.", "A Bader charge is not an oxidation state: in a salt it's usually smaller, and in an alloy it also counts how the atoms share the space.", "Our own script averages the atoms' charges, and gives any maximum of the density on a bond between two like atoms of a non-metal or metalloid to those atoms.", "The remaining notes are on the crystal's structure and ground state.", "In a crystal of molecules, the gap in r²SCAN+rVV10 was typically 35 to 45% narrower than by G₀W₀ in our tests."], "structure": {"cell": {"a": 5.118, "b": 11.422, "c": 12.173, "alpha": 70.33, "beta": 82.39, "gamma": 88.24}, "sites": [["C", "2i", 0.0338, 0.3331, 0.4888], ["C", "2i", 0.0486, 0.0496, 0.8236], ["C", "2i", 0.0895, 0.7691, 0.1291], ["C", "2i", 0.112, 0.4641, 0.4793], ["C", "2i", 0.1236, 0.2818, 0.1295], ["C", "2i", 0.137, 0.8912, 0.1185], ["C", "2i", 0.1408, 0.2898, 0.804], ["C", "2i", 0.178, 0.155, 0.1181], ["C", "2i", 0.1941, 0.1384, 0.4443], ["C", "2i", 0.2616, 0.2686, 0.4401], ["C", "2i", 0.3141, 0.226, 0.7482], ["C", "2i", 0.3705, 0.3612, 0.1036], ["C", "2i", 0.4054, 0.0867, 0.3767], ["H", "2i", 0.0161, 0.6727, 0.9324], ["H", "2i", 0.0343, 0.7216, 0.4191], ["H", "2i", 0.0087, 0.1366, 0.4091], ["H", "2i", 0.018, 0.2707, 0.2167], ["H", "2i", 0.1337, 0.6625, 0.56], ["H", "2i", 0.1772, 0.8993, 0.7797], ["H", "2i", 0.1599, 0.0738, 0.5348], ["H", "2i", 0.1882, 0.5156, 0.3873], ["H", "2i", 0.2317, 0.7226, 0.0845], ["H", "2i", 0.2764, 0.4594, 0.5301], ["H", "2i", 0.3127, 0.9398, 0.0664], ["H", "2i", 0.3266, 0.3258, 0.3488], ["H", "2i", 0.3203, 0.4516, 0.1116], ["H", "2i", 0.4315, 0.2645, 0.4873], ["H", "2i", 0.4658, 0.376, 0.0146], ["H", "2i", 0.5009, 0.9498, 0.322], ["H", "2i", 0.4946, 0.2697, 0.6945], ["H", "2i", 0.5104, 0.317, 0.1648], ["O", "2i", 0.3515, 0.9758, 0.3731], ["O", "2i", 0.3818, 0.1313, 0.0654], ["O", "2i", 0.3886, 0.8565, 0.6725], ["N", "2i", 0.0265, 0.9278, 0.829], ["N", "2i", 0.2682, 0.1087, 0.7572], ["Br", "2i", 0.2243, 0.455, 0.7901]], "relaxed_in": "r²SCAN+rVV10", "starting_structure": "a measured one from the Crystallography Open Database"}, "values": {"mean_charges_e": {"C": 0.37, "H": 0.09, "O": -1.24, "N": -1.34, "Br": -0.07}, "charges_of_unlike_sites_e": {"C1": 0.03, "C2": 1.01, "C3": 0.0, "C4": 0.03, "C5": -0.01, "C6": 0.02, "C7": -0.1, "C8": 1.51, "C9": 0.0, "C10": 0.04, "C11": 0.61, "C12": -0.01, "C13": 1.63, "H1": 0.03, "H2": -0.02, "H3": 0.07, "H4": 0.04, "H5": 0.0, "H6": 0.51, "H7": 0.06, "H8": -0.01, "H9": 0.1, "H10": -0.01, "H11": 0.16, "H12": 0.01, "H13": 0.01, "H14": 0.0, "H15": 0.01, "H16": 0.63, "H17": 0.08, "H18": 0.03}, "mean_basin_volumes_Å3": {"C": 8.4, "H": 6.0, "O": 16.8, "N": 13.8, "Br": 36.1}}, "ground_state": {"method": "r²SCAN+rVV10", "program": "our DFT code", "energy_above_hull_meV_per_atom": 165, "magnetic_order": "none"}, "run_times": {"this_property": ["Our DFT code, r²SCAN+rVV10 single point with Bader charges (74 atoms, 72 k-points): 71 s on 16 vCPUs (Intel Xeon)."]}}